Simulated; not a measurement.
{"formula": "LaIrGa", "space_group": "Pnma", "property": "relaxed structure and formation energy", "method": {"name": "r²SCAN", "program": "our DFT code", "known_error": "On alloys and other crystals with few anions or none in our tests, it missed measured formation enthalpies by 0.05 eV per atom and volumes by 1.5% on average. Its competing phases and elements may have used any of our builds. Put on one zero, their energies agreed within 0.13 meV per atom in nine of ten, but about one magnetic run in fifty ended in another state."}, "notes": ["A learned potential took the relaxation's first steps, and DFT finished it. No distortion of lower symmetry was looked for, except any that an order of spins or orbitals brings, so the crystal may be unstable against one.", "The values with spin–orbit coupling rest on a further run, with no atom moved. All the others leave it out. In our tests on six compounds, our DFT code and VASP differed by 0.01 eV per atom on average in the coupling's effect on the formation energy.", "The hull is built from a list of measured and predicted phases of these elements, in the same method. Most of those were relaxed by a learned potential and then loosely by DFT, which in a few left the potential's cell as it was.", "In our tests the cohesive energies of 22 transition metals missed by 0.4 eV per atom on average, and a compound carries its elements' errors in proportion.", "The states at the Fermi level are averaged over about 0.1 eV.", "The formation energy is relative to double hcp La, fcc Ir and α-Ga.", "Our list of phases has no other structure of this formula, so none was compared."], "structure": {"cell": {"a": 7.157, "b": 4.375, "c": 7.988}, "sites": [["La", "4c", 0.0311, 0.25, 0.188], ["Ir", "4c", 0.2786, 0.25, 0.8895], ["Ga", "4c", 0.1487, 0.25, 0.5687]], "relaxed_in": "r²SCAN", "before_relaxation": {"source": "a calculated one from the Alexandria database", "space_group": "Pnma", "cell": {"a": 7.177, "b": 4.372, "c": 8.09}, "sites": [["La", "4c", 0.0319, 0.25, 0.1877], ["Ir", "4c", 0.2758, 0.25, 0.8869], ["Ga", "4c", 0.148, 0.25, 0.5679]]}}, "values": {"formation_energy_eV_per_atom": -0.853, "energy_above_hull_meV_per_atom": 0, "cohesive_energy_eV_per_atom": 5.48, "band_gap_eV": 0.0, "states_at_fermi_level_per_eV_per_atom": 0.62, "unenhanced_sommerfeld_coefficient_mJ_per_K2_per_mol_of_atoms": 1.47, "density_g_per_cm3": 10.64, "volume_Å3_per_atom": 20.85, "magnetic_order": "none", "formation_energy_with_spin_orbit_eV_per_atom": -0.839, "band_gap_with_spin_orbit_eV": 0.0, "states_at_fermi_level_with_spin_orbit_per_eV_per_atom": 0.61, "dimensions_of_bonding": 3, "is_polar": false, "nearest_neighbours_Å": {"Ir–Ga": 2.67, "La–Ir": 2.97}, "neighbours": {"La": "5 Ir (1 at 2.97, 2 at 3.04 and 2 at 3.18 Å), 6 Ga at 3.15 to 3.42 Å and 4 La (2 at 3.71 and 2 at 3.74 Å)", "Ir": "4 Ga (3 at 2.67 and 1 at 2.73 Å) and 5 La (1 at 2.97, 2 at 3.04 and 2 at 3.18 Å)", "Ga": "4 Ir (3 at 2.67 and 1 at 2.73 Å), 6 La at 3.15 to 3.42 Å and 2 Ga at 3.24 Å"}, "lowest_mixture_of_other_formulas": [{"formula": "La2Ir2Ga", "space_group": "C2/c", "share_of_atoms": 0.606, "formation_energy_eV_per_atom": -0.852, "structure_is_from": "Alexandria"}, {"formula": "La2Ir3Ga5", "space_group": "Ibam", "share_of_atoms": 0.303, "formation_energy_eV_per_atom": -0.831, "structure_is_from": "Alexandria"}, {"formula": "LaGa2", "space_group": "P6/mmm", "share_of_atoms": 0.091, "formation_energy_eV_per_atom": -0.819, "structure_is_from": "the Materials Project"}], "energy_above_that_mixture_meV_per_atom": -10}, "notes_on_the_results": {"notes": ["The relaxed crystal is itself among the listed phases, one built by analogy with a form of CeIrGa.", "No lower state came from starting with parallel or opposed spins."]}, "run_times": {"relaxation_and_ground_state": ["The learned potential PET-MAD, first guess at the structure, which DFT may not use (12 atoms): 17 s on 4 vCPUs (AMD EPYC).", "Our DFT code, r²SCAN single point, 8 runs (12 atoms): from 15 s (144 k-points, light settings) to 46 s (144 k-points, spin-polarised, light settings) on 4 vCPUs (AMD EPYC), summing to 3.8 min.", "Our DFT code, r²SCAN single point, 4 runs: from 11 s (12 atoms, 360 k-points) to 20 s (24 atoms, 80 k-points, spin-polarised, light settings) on 16 vCPUs, summing to 60 s.", "Our DFT code, r²SCAN relaxation, 2 runs (12 atoms): 15 s (160 k-points, 6 steps) and 18 s (360 k-points, 4 steps) on 16 vCPUs (AMD EPYC).", "Our DFT code, r²SCAN single point with band energies (12 atoms, 200 k-points, bands at 170 k-points): 18 s on 16 vCPUs (AMD EPYC).", "Our DFT code, r²SCAN single point with density of states (12 atoms, 108 k-points, 864-point k-mesh for the density of states): 16 s on 16 vCPUs (AMD EPYC).", "Our DFT code, r²SCAN+SOC single point with density of states (12 atoms, 108 k-points, 864-point k-mesh for the density of states): 45 s on 16 vCPUs (AMD EPYC).", "Together these used 62 vCPU-minutes."]}}